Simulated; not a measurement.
{"formula": "Cs2LiAmCl6", "space_group": "Fm-3m", "property": "magnetic ordering temperature, exchange couplings and magnons", "method": {"name": "r²SCAN+rVV10 fit to collinear orders' energies, with a classical Monte Carlo", "program": "The DFT code and UppASD 6.0.2", "known_error": "Our tests had too few crystals with such spins to give its error."}, "notes": ["These values belong to the calculated collinear order, which may well not be the real one, and another order would have others.", "The couplings are from the energies of collinear orders, with the relaxed crystal held. 8 runs were made, in cells of up to 40 atoms. The k-meshes have 16 to 36 points. The order's distortion, which is averaged out of the structure, is left out of these runs too. It lowers the calculated order, so the model can understate that order's stability and its ordering temperature.", "The Curie–Weiss temperature is much rougher than an ordering temperature, and can have the wrong sign where couplings compete.", "With the same couplings, quantum spins S would have mean-field and Curie–Weiss temperatures (S + 1)/S times as large as these classical ones.", "The remaining notes are on the crystal's structure and ground state.", "Nearly all the compounds of Am from which the hull is built are copies of like elements' compounds, so a missing competing phase is likelier than usual.", "A partly filled 5f shell has several states in r²SCAN, and a calculation can end in one that is up to 0.1 eV per atom above the lowest, with another gap and another ranking of the magnetic orders. In our tests against measurement, r²SCAN bound trivalent americium too weakly, by about 0.8 eV for each Am atom, and tetravalent by 0.4. So it can make americium divalent where it really isn't.", "The ground state's moments on americium are the spins alone, without the orbital moments that spin–orbit coupling brings. In trivalent americium, the usual kind, the orbital moment cancels the spin, so americium may really have no moment.", "r²SCAN puts the filled 5f levels of americium too high and the empty ones too low, so the real gap may be much wider than r²SCAN's, as it was by 1.5 to 2 eV in our tests of three dioxides.", "With spin–orbit coupling a gap in r²SCAN+rVV10 is usually too narrow, so it needn't be nearer the real one than the gap without.", "r²SCAN+rVV10 can choose the wrong magnetic order, or give one to a crystal that really has none."], "caution": "Some of these results are doubtful; see the notes after them.", "values": {"curie_temperature_K": null}, "structure": {"cell": {"a": 10.495}, "sites": [["Cs", "8c", 0.25, 0.25, 0.25], ["Li", "4a", 0, 0, 0], ["Am", "4b", 0.5, 0.5, 0.5], ["Cl", "24e", 0.2435, 0, 0]], "relaxed_in": "r²SCAN+rVV10", "starting_structure": "a guess, made by putting other elements into another crystal's structure, with its cell estimated from like compounds, by learned potentials and a fit to DFT's volumes"}, "ground_state": {"method": "r²SCAN+rVV10", "program": "dft", "energy_above_hull_meV_per_atom": 0, "magnetic_order": "ferromagnetic", "kind_of_order_is_decided_in_this_method": false}, "notes_on_the_results": {"notes": ["The fit is too poor for any of the figures below to be given as a value. Such a misfit comes from couplings of more than two spins, from orbitals that are filled differently in different orders, or from longer couplings than could be fitted.", "They are fitted to E = −Σ J e·e over pairs of unit vectors, so a positive J favours parallel spins. There is 1 coupling, out to 7.4 Å, which takes in those of longer bonds. The fit misses the energies by 39 meV per spin, where those energies span 99 meV per spin. The spins are Am 6.0 μB, by the orders' net moments. Spin–orbit coupling is left out, and the functional describes the f moments of Am badly, so what follows may be far from the truth.", "The chief couplings in meV, each with the first atom's number of such neighbours: Am–Am −1.86 (12 at 7.42 Å).", "All of one atom's couplings add up to: Am −22.4 meV.", "Cooled in UppASD, the model ends in a spiral or canted state, 15 meV per spin below this order. In that state the Am–Am pairs at 7.42 Å that are parallel in this order have a mean cosine of −0.33. The gain is under twice what the fit misses its own energies by, so it doesn't show which state is really lower.", "In a classical Monte Carlo (UppASD) the cooled state orders at 9.9 K, against 29 K in mean field. That state isn't the collinear order that was calculated. In one direction its order has next to no stiffness, since its layers or chains are hardly coupled or since couplings cancel, and a lone layer or chain of such spins never quite orders. So the Monte Carlo's figure is only an estimate: the temperature at which the order spreads across the finite sample that was simulated, or across one of its layers. Whether and where the real crystal orders would depend on its anisotropy and on quantum fluctuations, which are left out. The Curie–Weiss temperature is −86 K for these classical spins.", "The remaining notes are on the crystal's structure and ground state.", "A distortion to a lower symmetry strains the crystal by up to 0.8% and shifts atoms by up to 0.02 Å, which is averaged out in the structure that is given."]}, "run_times": {"this_property": ["r²SCAN+rVV10 single point, 8 runs (spin-polarised): from 24 s (20 atoms, 36 k-points) to 3.0 min (40 atoms, 16 k-points) on 16 vCPUs (Intel Xeon), summing to 11 min.", "UppASD, classical Heisenberg Monte Carlo temperature scan with the model's ground state (1 spin and 6 couplings per cell, supercells of some thousands of spins): 29 s on 16 vCPUs (AMD EPYC).", "Together these used 3.2 vCPU-hours."]}}